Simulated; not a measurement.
{"formula": "CeAsO3", "space_group": "P2_1/m", "property": "effective masses", "method": {"name": "r²SCAN+U without spin–orbit coupling or phonons, as the bare bands' conductivity masses, averaged over each edge's carriers at 300 K", "program": "The DFT code and BoltzTraP2 26.3.1"}, "notes": ["A carrier's mass is the harmonic mean over directions.", "The distance to the next band is the least at one k-point, among the states within 0.1 eV of the edge.", "A density-of-states mass is that of one band with both spins which would hold as many carriers.", "The moments are held in their order, which a real crystal may have lost at 300 K. Another order, even of nearly the same energy, can halve or double a heavy mass.", "Values are capped at 50 mₑ. A heavier mass is only rough, and the interpolation's noise can make it far too light.", "These masses can depend strongly on the U, and with the same U two codes differed by a quarter in one of our tests. Real carriers in such a crystal may hop as small polarons, which are left out.", "Coordinates of k are in the reciprocal axes of the conventional cell.", "The remaining notes are on the crystal's structure and ground state.", "A real form can lie above another if it is made at high pressure or temperature. DFT can also misrank two forms, as r²SCAN puts rutile above anatase, and hcp Co above bcc.", "In our tests on UO₂, CeO₂ and CeF₃, the gap in r²SCAN+U was about 1 to 3 eV too narrow (against the measured gaps in Chen and Kaltsoyannis, J. Phys. Chem. C 126, 11426, 2022; Lukens et al., Chemical Science, 2023; and Itoh et al., Journal of Luminescence, 2009).", "r²SCAN+U can choose the wrong magnetic order, or give one to a crystal that really has none."], "caution": "Some of these results are doubtful; see the notes after them.", "structure": {"cell": {"a": 4.413, "b": 5.287, "c": 6.166, "beta": 105.45}, "sites": [["Ce", "2e", 0.1626, 0.25, 0.296], ["As", "2e", 0.4224, 0.25, 0.8544], ["O", "2e", 0.8301, 0.25, 0.88], ["O", "4f", 0.3064, 0.0023, 0.657]], "relaxed_in": "r²SCAN+U (U = 1 eV on Ce)", "starting_structure": "a calculated one from the Materials Project"}, "values": {"electron_mass_mₑ": 7.0, "electron_masses_by_direction_mₑ": {"at 13° from the normal to the bc plane": 5.9, "along b": 6.6, "at 13° from c": 9.3}, "electron_density_of_states_mass_mₑ": 4.3, "effective_density_of_conduction_states_at_300_K_per_cm3": 2.2e+20, "conduction_bottom_at": "near k = (0.5, 0.17, −0.5)", "distance_to_the_next_conduction_band_of_its_spin_eV": 0.02, "distance_to_the_conduction_bottom_of_the_other_spin_eV": 0.23, "hole_mass_mₑ": "over 50", "hole_masses_by_direction_mₑ": {"along a": 35, "along b": "over 50", "normal to the ab plane": "over 50"}, "hole_density_of_states_mass_mₑ": 27, "effective_density_of_valence_states_at_300_K_per_cm3": 3.5e+21, "valence_top_at": "zone-boundary point k = (0.5, 0, 0)", "distance_to_the_next_valence_band_of_its_spin_eV": 0.0, "distance_to_the_valence_top_of_the_other_spin_eV": 1.15}, "ground_state": {"method": "r²SCAN+U", "program": "dft", "energy_above_hull_meV_per_atom": 21, "magnetic_order": "ferromagnetic", "kind_of_order_is_decided_in_this_method": false}, "notes_on_the_results": {"notes": ["The valence band comes within 0.02 eV of its top at a point near k = (0.5, 0.17, −0.5) too.", "Holes, whose edge lies at the zone-boundary point k = (0.5, 0, 0): 34.6 mₑ along a, 160 along b and 720 normal to the ab plane, with a harmonic mean of 82. Their band comes within 0.02 eV of that edge at a point near k = (0.5, 0.17, −0.5), where the gap counts as direct. Their density-of-states mass, that of one band with both spins which would hold as many carriers as all their valleys do, is 26.9 mₑ. At the edge's own wavevector, the next band of its spin lies 0.02 eV lower. Among the states within 0.1 eV of the edge, that vertical distance falls to zero. The other spin's edge lies about 1.15 eV lower.", "The gap of these bands, 1.80 eV, is well under HSE06's, 3.53, so their edges may be other states than the real ones, or have other shapes.", "The conduction band may be cerium's 4f, which r²SCAN misplaces.", "The remaining notes are on the crystal's structure and ground state.", "Another structure of this formula, one from the Materials Project in space group P2_1/c, lies 14 meV per atom below the crystal.", "The magnetic order is undecided, since the lowest states are too close to rank with confidence.", "The gap depends on the order: in r²SCAN+U and on the same k-points, another state, with opposed spins and no net moment, has a gap that is 0.06 eV wider."], "on_the_method": {"known_error": "We have no test on magnets or on bands as narrow as its electrons' and holes', whose masses depend strongly on the functional and the U, and whose real carriers often hop as small polarons."}}, "run_times": {"this_property": ["r²SCAN+U single point with band energies, 5 runs (10 atoms, 280 k-points, spin-polarised): from 29 s (bands at 1 k-point) to 43 s (bands at 320 k-points) on 16 vCPUs (AMD EPYC), summing to 3.0 min.", "BoltzTraP2, band interpolation and Boltzmann transport (10 atoms, 10 bands, 231 irreducible k-points): 5 s on 4 vCPUs (AMD EPYC).", "Together these used 48 vCPU-minutes."]}}